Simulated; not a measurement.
{"formula": "Ba2LuWO6", "space_group": "R-3m", "property": "relaxed structure and formation energy", "method": {"name": "r²SCAN+U (U = 3 eV on W)", "program": "dft", "known_error": "On oxides and halides with a U in our tests, it missed measured formation enthalpies by 0.03 eV per atom and volumes by 1% on average. Its competing phases and elements may have used any of our builds. Put on one zero, their energies agreed within 0.13 meV per atom in nine of ten, but about one magnetic run in fifty ended in another state."}, "notes": ["A learned potential took the relaxation's first steps, and DFT finished it. No distortion of lower symmetry was looked for, except any that an order of spins or orbitals brings, so the crystal may be unstable against one.", "The values with spin–orbit coupling rest on a further run, with no atom moved and the spins started along c. All the others leave it out.", "The hull is built from a list of measured and predicted phases of these elements, in the same method. Most of those were relaxed by a learned potential and then loosely by DFT, which in a few left the potential's cell as it was.", "The energies of the metals with a U, and of O₂, F₂ and Cl₂, each have a shift that is fitted to measured formation enthalpies.", "The formation energy is relative to bcc Ba, hcp Lu (ferromagnetic in r²SCAN, unlike the real metal; the moments lower that metal by about 25 meV per Lu atom), W's fitted energy and O₂'s fitted energy.", "Its gap is called direct or indirect in the zone of the magnetic cell, which is twice as large as the crystal's primitive cell and folds its bands.", "The formation energy isn't corrected for spin–orbit coupling.", "The gap in r²SCAN+U may be too narrow, but a U on Mo or W can also open a gap in a crystal that is really a metal.", "The magnetic orders were compared without spin–orbit coupling, which is strong on W, and can change which is lowest.", "r²SCAN+U can choose the wrong magnetic order, or give one to a crystal that really has none.", "A U can give moments to a compound with one d electron that really has none, as it does the metal SrVO₃, and VO₂, whose ions really pair.", "With a U, an order of the d orbitals can distort a crystal far more than it really does."], "caution": "Some of these results are doubtful; see the notes after them.", "structure": {"cell": {"a": 5.942, "c": 14.274}, "sites": [["Ba", "6c", 0, 0, 0.2511], ["Lu", "3a", 0, 0, 0], ["W", "3b", 0, 0, 0.5], ["O", "18h", 0.1596, 0.8404, 0.5777]], "relaxed_in": "r²SCAN+U (U = 3 eV on W)", "before_relaxation": {"source": "a calculated one, made by putting other elements into a structure from the Materials Project or the Crystallography Open Database and relaxing it with the learned potential PET-OMat", "space_group": "I4/mmm", "cell": {"a": 5.997, "c": 8.356}, "sites": [["Ba", "4d", 0, 0.5, 0.25], ["Lu", "2a", 0, 0, 0], ["W", "2b", 0, 0, 0.5], ["O", "4e", 0, 0, 0.2647], ["O", "8h", 0.2583, 0.2583, 0]]}}, "values": {"formation_energy_eV_per_atom": -3.167, "energy_above_hull_meV_per_atom": 6, "band_gap_eV": 1.02, "gap_is_direct": false, "least_direct_gap_eV": 1.45, "density_g_per_cm3": 8.33, "volume_Å3_per_atom": 14.55, "magnetic_order": "antiferromagnetic", "kind_of_order_is_decided_in_this_method": true, "net_moment_μB_per_formula_unit": 0.0, "band_gap_with_spin_orbit_eV": 0.9, "dimensions_of_bonding": 3, "is_polar": false, "nearest_neighbours_Å": {"W–O": 1.98, "Lu–O": 2.19, "Ba–O": 2.92}, "neighbours": {"Ba": "12 O (3 at 2.92, 3 at 2.94 and 6 at 2.97 Å) [BaO₁₂ cuboctahedron]", "Lu": "6 O at 2.19 Å [LuO₆ octahedron]", "W": "6 O at 1.98 Å [WO₆ octahedron]", "O": "1 W at 1.98 Å, 1 Lu at 2.19 Å and 4 Ba (1 at 2.92, 1 at 2.94 and 2 at 2.97 Å)"}, "shortest_distances_of_other_pairs_Å": {"Ba–W": 3.55, "Ba–Lu": 3.58}, "lowest_mixture_of_other_formulas": [{"formula": "Ba3Lu2WO9", "space_group": "P-3m1", "share_of_atoms": 0.5, "formation_energy_eV_per_atom": -3.317, "structure_is_by_analogy": true}, {"formula": "Ba6Lu2W3O18", "space_group": "R-3m", "share_of_atoms": 0.483, "formation_energy_eV_per_atom": -3.135, "structure_is_from": "the Materials Project"}, {"formula": "W", "share_of_atoms": 0.017}], "energy_above_that_mixture_meV_per_atom": 6}, "notes_on_the_results": {"notes": ["The crystal's relaxation began in space group I4/mmm with 10 atoms in the primitive cell, and didn't keep that symmetry.", "Through its 12 O, Ba shares faces with 6 Ba, 4 Lu and 4 W, and corners with 12 Ba. Through its 6 O, Lu shares faces with 8 Ba, and corners with 6 W. Through its 6 O, W shares faces with 8 Ba, and corners with 6 Lu.", "No other structure of this formula was found to lie lower.", "The lowest calculated mixture of competing phases rests on the fitted energy of W, with which that metal's compounds are usually off by 0.1 eV for each of its atoms, and seldom by over 0.3. Alloys and other metal-rich compounds of W are left out in r²SCAN+U, and one of them might lower the mixture.", "Occupations of the d shells' natural orbitals, out of 1 for each spin, with U = 3 eV on W: W, majority 0.95, 0.37 × 2, 0.30 × 2 and minority 0.36 × 2, 0.27 × 2, 0.23.", "The electrons with a U may settle in several states, and this is the lowest that a search found in this cell. The orbitals with a U have less symmetry than the starting structure, and the atoms were free to follow."]}, "run_times": {"relaxation_and_ground_state": ["r²SCAN+U single point, 11 runs: from 8 s (10 atoms, 72 k-points, light settings) to 30 s (10 atoms, 100 k-points, spin-polarised, light settings) on 4 vCPUs (Intel Xeon), summing to 3.5 min.", "r²SCAN+U single point, 4 runs (spin-polarised): from 8 s to 20 s (both of those: 20 atoms, 50 k-points, light settings) on 16 vCPUs, summing to 53 s.", "r²SCAN+U search for the lowest filling of the orbitals, 3 runs (spin-polarised, light settings): from 47 s (20 atoms, 15 k-points) to 2.5 min (10 atoms, 16 k-points) on 4 vCPUs (Intel Xeon), summing to 5.0 min.", "r²SCAN+U relaxation (10 atoms, 5×5×5 k-mesh, spin-polarised, 22 steps): 4.3 min on 4 vCPUs (Intel Xeon).", "r²SCAN+U relaxation, 3 runs (spin-polarised): from 11 s (10 atoms, 294 k-points, 2 steps) to 44 s (20 atoms, 147 k-points, 3 steps) on 16 vCPUs, summing to 81 s.", "r²SCAN+U single point with band energies, 4 runs (20 atoms, spin-polarised): from 9 s (24 k-points, bands at 13 k-points) to 63 s (147 k-points, bands at 78 k-points) on 16 vCPUs, summing to 96 s.", "r²SCAN+U+SOC single point with band energies, 2 runs (20 atoms, 24 k-points): 20 s (bands at 13 k-points) and 29 s (with a search for the band edges over many further k-points) on 16 vCPUs (AMD EPYC).", "Together these used 2.1 vCPU-hours."]}}